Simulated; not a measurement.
{"formula": "MgPdCuAu", "space_group": "Pmmm", "property": "electric field gradients and quadrupole couplings", "method": {"name": "r²SCAN", "program": "our DFT code", "known_error": "These runs use's own PAW data, which differ from the ground state's."}, "notes": ["The gradients are for atoms at rest. Vzz is the tensor's principal value of largest size. A coupling is the size of eQVzz/h, for the isotope's tabulated quadrupole moment Q (Stone, IAEA, INDC(NDS)-0833, 2021).", "Spin–orbit coupling is left out, which can move the gradients at and beside Au. In our tests it moved some heavy elements' by next to nothing, and Bi's in Bi₂Se₃ by over half."], "caution": "Some of these results are doubtful; see the notes after them.", "structure": {"cell": {"a": 3.717, "b": 3.95, "c": 4.057}, "sites": [["Mg", "1a", 0, 0, 0], ["Pd", "1f", 0.5, 0.5, 0], ["Cu", "1g", 0, 0.5, 0.5], ["Au", "1d", 0.5, 0, 0.5]], "relaxed_in": "r²SCAN", "starting_structure": "a calculated one from the Alexandria database"}, "values": {"sites": {"Mg": {"Vzz_1e21_V_per_m2": 0.48, "asymmetry": 0.97, "isotope": "25Mg", "quadrupole_coupling_size_MHz": 2.31, "highest_NQR_line_MHz": 0.612}, "Pd": {"Vzz_1e21_V_per_m2": -5.58, "asymmetry": 0.44, "isotope": "105Pd", "quadrupole_coupling_size_MHz": 89.1, "highest_NQR_line_MHz": 25.8}, "Cu": {"Vzz_1e21_V_per_m2": -2.52, "asymmetry": 0.5, "isotope": "63Cu", "quadrupole_coupling_size_MHz": 13.4, "highest_NQR_line_MHz": 6.96}, "Au": {"Vzz_1e21_V_per_m2": 16.4, "asymmetry": 0.76, "Vzz_axis": "along a", "isotope": "197Au", "quadrupole_coupling_size_MHz": 217, "highest_NQR_line_MHz": 118}}}, "ground_state": {"method": "r²SCAN", "program": "our DFT code", "energy_above_hull_meV_per_atom": 0, "magnetic_order": "none"}, "notes_on_the_results": {"notes": ["By Löwdin's projections in our DFT code, Au's d orbitals hold 9.77 electrons, and dxy + dx²−y² − (dxz + dyz)/2 − dz² is −0.01, with z along the axis of Vzz. These counts move charge from anions to cations, so they compare only between sites with like neighbours, and to about 0.03 electron. A positive imbalance makes Vzz more positive, but uneven p orbitals, which aren't counted, often outweigh it.", "The gradient at Pd is what is left of large parts that cancel. In our repeats of gradients over 0.3 × 10²¹ V/m² that passed our other checks, our DFT code's and VASP's sizes differed by over a quarter at 3 of 36 sites of Pd.", "The gradient at Au is less sure than the known error says. Those of linear gold(I) were 11 to 38% too small, and those of square-planar gold(III) up to 1.9 mm/s off, most of all where the measured one is near zero.", "At Mg, Pd and Cu, a coarser mesh of k-points may change the gradient by up to a quarter, or by 0.04 × 10²¹ V/m² where it is small.", "Where the asymmetry is near 1, Vzz's sign and axis say little."]}, "run_times": {"this_property": ["Our DFT code, r²SCAN single point with electric field gradients (4 atoms, 15,960 k-points): 3.4 min on 4 vCPUs (Intel Xeon).", "Our DFT code, r²SCAN single point with electric field gradients on a coarser k-mesh as a check (4 atoms, 6,720 k-points): 2.2 min on 4 vCPUs (Intel Xeon).", "Our DFT code, r²SCAN single point (4 atoms, 3,432 k-points): 39 s on 4 vCPUs (AMD EPYC).", "Together these used 25 vCPU-minutes."]}}